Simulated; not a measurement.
{"formula": "RbCd(NO2)3", "space_group": "R3", "property": "infrared spectrum", "method": {"name": "r²SCAN, from the harmonic vibrations at Γ and the Born charges", "program": "dft", "known_error": "In our tests of r²SCAN on 200 measured infrared and Raman lines of 41 crystals, half of the frequencies were within 1.6% and nine in ten within 7%, soft ones worst, but no intensity was compared with a measurement."}, "notes": ["By symmetry, the optical modes are 10A + 10E, seen in both Raman and infrared spectra.", "Only a few kinds of bond are examined in naming a mode's motion, so it may also stretch others.", "The lines are at their harmonic, transverse frequencies. Stability away from Γ wasn't calculated. Intensities are areas, averaged over directions and for a mole of the formula as it's written. A relative one has the largest as 100. Brackets give the direction of the field that is absorbed. Only the main shares of the kinetic energy are given.", "The remaining notes are on the crystal's structure and ground state.", "The gap in r²SCAN is typically 20 to 30% too narrow, by our tests."], "caution": "The crystal's structure or ground state is in some doubt; see the notes after the results.", "structure": {"cell": {"a": 7.627, "c": 9.189}, "sites": [["Rb", "3a", 0, 0, 0], ["Cd", "3a", 0, 0, 0.4649], ["N", "9b", 0.1719, 0.3877, 0.3082], ["O", "9b", 0.0032, 0.2339, 0.2833], ["O", "9b", 0.1091, 0.7329, 0.4137]], "relaxed_in": "r²SCAN", "starting_structure": "a measured one from the Crystallography Open Database"}, "values": {"infrared_active_lines": 20, "strongest_line_cm-1": 1297, "its_intensity_km_per_mol": 1580, "total_intensity_km_per_mol": 3262, "highest_polar_longitudinal_frequency_cm-1": 1397, "lines": [{"frequency_cm-1": 66, "symmetry": "E (⊥ c)", "relative_intensity": 1, "raman_active": true, "kinetic_energy": "Rb 62%, Cd 23%"}, {"frequency_cm-1": 73, "symmetry": "A (∥ c)", "relative_intensity": 0, "raman_active": true, "kinetic_energy": "Rb 66%, Cd 21%"}, {"frequency_cm-1": 91, "symmetry": "E (⊥ c)", "relative_intensity": 3, "raman_active": true, "kinetic_energy": "O 70%, N 16%", "motion": "shifts NO₂ groups"}, {"frequency_cm-1": 96, "symmetry": "A (∥ c)", "relative_intensity": 0, "raman_active": true, "kinetic_energy": "O 78%, N 16%", "motion": "shifts NO₂ groups"}, {"frequency_cm-1": 119, "symmetry": "E (⊥ c)", "relative_intensity": 4, "raman_active": true, "kinetic_energy": "O 79%", "motion": "turns NO₂ groups"}, {"frequency_cm-1": 136, "symmetry": "E (⊥ c)", "relative_intensity": 4, "raman_active": true, "kinetic_energy": "O 63%, N 26%", "motion": "shifts NO₂ groups"}, {"frequency_cm-1": 137, "symmetry": "A (∥ c)", "relative_intensity": 5, "raman_active": true, "kinetic_energy": "O 51%, Cd 28%, N 19%"}, {"frequency_cm-1": 144, "symmetry": "A (∥ c)", "relative_intensity": 0, "raman_active": true, "kinetic_energy": "O 81%", "motion": "turns NO₂ groups"}, {"frequency_cm-1": 161, "symmetry": "A (∥ c)", "relative_intensity": 0, "raman_active": true, "kinetic_energy": "O 88%", "motion": "turns NO₂ groups"}, {"frequency_cm-1": 172, "symmetry": "E (⊥ c)", "relative_intensity": 4, "raman_active": true, "kinetic_energy": "O 83%", "motion": "turns NO₂ groups"}, {"frequency_cm-1": 232, "symmetry": "E (⊥ c)", "relative_intensity": 7, "raman_active": true, "kinetic_energy": "O 68%, N 22%", "motion": "shifts NO₂ groups"}, {"frequency_cm-1": 255, "symmetry": "A (∥ c)", "relative_intensity": 3, "raman_active": true, "kinetic_energy": "O 70%, N 20%", "motion": "shifts NO₂ groups"}, {"frequency_cm-1": 398, "symmetry": "A (∥ c)", "relative_intensity": 0, "raman_active": true, "kinetic_energy": "N 68%, O 31%", "motion": "turns NO₂ groups"}, {"frequency_cm-1": 403, "symmetry": "E (⊥ c)", "relative_intensity": 2, "raman_active": true, "kinetic_energy": "N 69%, O 31%", "motion": "turns NO₂ groups"}, {"frequency_cm-1": 859, "symmetry": "E (⊥ c)", "relative_intensity": 2, "raman_active": true, "kinetic_energy": "O 80%, N 20%", "motion": "bends NO₂ groups"}, {"frequency_cm-1": 861, "symmetry": "A (∥ c)", "relative_intensity": 1, "raman_active": true, "kinetic_energy": "O 80%, N 20%", "motion": "bends NO₂ groups"}, {"frequency_cm-1": 1297, "symmetry": "E (⊥ c)", "relative_intensity": 100, "raman_active": true, "kinetic_energy": "N 61%, O 39%", "motion": "stretches N–O antisymmetrically"}, {"frequency_cm-1": 1312, "symmetry": "A (∥ c)", "relative_intensity": 34, "raman_active": true, "kinetic_energy": "N 62%, O 38%", "motion": "stretches N–O antisymmetrically"}, {"frequency_cm-1": 1381, "symmetry": "A (∥ c)", "relative_intensity": 18, "raman_active": true, "kinetic_energy": "N 54%, O 46%", "motion": "stretches N–O"}, {"frequency_cm-1": 1382, "symmetry": "E (⊥ c)", "relative_intensity": 17, "raman_active": true, "kinetic_energy": "N 55%, O 45%", "motion": "stretches N–O"}]}, "ground_state": {"method": "r²SCAN", "program": "dft", "energy_above_hull_meV_per_atom": 98, "magnetic_order": "none"}, "notes_on_the_results": {"notes": ["The Born charges, as means over directions and each element's atoms, are 1.31 for Rb, 2.32 for Cd, 0.86 for N and −1.03 for O. A line's dipole needn't follow from the mean Born charges, since their principal values run from −0.05 to 2.47 for N and from −1.93 to −0.42 for O.", "The remaining notes are on the crystal's structure and ground state.", "Learned potentials relaxed some other structures of this formula and put them higher, and DFT didn't calculate them, so one may still be lower."]}, "run_times": {"this_property": ["r²SCAN DFPT Γ-point phonons, permittivity and Born charges with their ground state (11 atoms, 108 k-points, further k-points of its own for the field's response): 21 s on 16 vCPUs (Intel Xeon)."]}}